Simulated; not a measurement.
{"material": "amorphous SiO₂/largely crystalline HfO₂ with an oxide layer of 50% Lu and 50% Sc", "family": "dipole layers between amorphous silica and largely crystalline hafnia", "design": {"dopant": "Sc", "codopant": "Lu", "share": 50}, "added_cations_1e14_per_cm2": {"Lu": 3.63, "Sc": 3.63}, "method": "Learned potentials made this structure. NEP89 quenched the two films, and PET-MAD relaxed them, and then, with every mass set to 25 u, melted the middle of the stack at 5000 K, held it at 3200 K for 4.5 ps, cooled it to 1400 K in 9 ps and then to 100 K, and relaxed it. r²SCAN at 500 eV (PAW, Γ point, dipole correction) then relaxed it for up to 12 steps, towards 0.12 eV/Å. Atoms tagged 0 stayed where the potentials put them, and those tagged 2 moved as one body. The undoped stacks' and crystalline oxides' values were calculated beforehand in the DFT code, with the same PAW files. A threshold shift is the vacuum step of a blank, which is the same stack with a layer of HfO₂, less this stack's.", "check_against_measurements": "This method missed its check: for six elements, differences between mean shifts were 0.32 V off, where 0.25 was allowed and predicting no change gives 0.44. That supports a large change's direction, and not its size. The other quantities are unchecked. No measured shift was compared for Lu. Measured with Sc alone, in other stacks: −0.05 V for a whole film of its oxide, with fixed charge taken out (Adachi et al., ECS Transactions 11(4), 157, 2007).", "limits": "There is no silicon channel, gate metal or fixed charge, and the layer was put at the interface by hand. The potentials have no explicit long-range electrostatics. PET-MAD's energies favour large dipoles more than r²SCAN's do, so it probably exaggerates differences between layers. The slab's free faces can set its gap. The melt's height is fixed by an assumed volume for each oxide, which the added thickness mostly repeats.", "note": "This is one small glass. Its step scatters from glass to glass by 0.6 to 1.2 V, depending on the layer, so only the mean of many is a prediction. A state's shares are as the DFT code divides it among the atoms, and another division would give other shares.", "zero_of_the_shifts": "The blank only adds HfO₂ to HfO₂, which should shift nothing, yet its vacuum step lies 0.26 ± 0.05 V from that of the stack with no layer, for an unknown cause. So the zero of these shifts is unsure by about that much, and those from the blank were mostly more negative than the measured ones. This layer's mean shift is negative from the blank and positive from the stack with no layer, so the calculation doesn't show which way it moves a threshold.", "threshold_shift_of_all_cells_V": {"mean": -0.151, "standard_error": 0.079, "cells": 128, "mean_from_the_stack_with_no_layer": 0.113}, "r2SCAN": {"vacuum_step_hafnia_less_silica_eV": -1.933, "slab_gap_eV": 3.811, "highest_filled_state_shares": {"O": 0.92, "Si": 0.03, "Hf": 0.0, "Sc": 0.0, "Lu": 0.05}, "lowest_empty_state_shares": {"O": 0.44, "Si": 0.0, "Hf": 0.46, "Sc": 0.1, "Lu": 0.0}, "threshold_shift_V": 0.657, "largest_force_left_eV_per_angstrom": 0.07, "dopants": {"Lu": {"effective_coordination_number": 4.98, "oxygen_bond_angstrom": 2.189, "share_of_its_oxygens_on_Si": 0.62, "share_of_its_oxygens_on_Hf": 0.44}, "Sc": {"effective_coordination_number": 4.45, "oxygen_bond_angstrom": 2.06, "share_of_its_oxygens_on_Si": 0.33, "share_of_its_oxygens_on_Hf": 0.76}}, "Si_O_Si_bridges": 39, "oxygens_on_one_Si": 18, "O_O_bonds": 0}, "structure_from_the_learned_potentials": {"cell_angstrom": [10.5, 10.5, 29.0], "elements": "O O O O O O Si O Si Si Si O O O O O Si Si Si O O O O O O Si Si Si O O O Si O O O O Si O O O O Si O O O O Si Si O O Si Si O O Si O O O O O Si Si Si Si O O O Si O O O Si O O Hf O O Hf Hf Hf O O O Hf O O O O Hf O O O Hf O O Hf O O O O Hf O Hf O O Hf O O O O O O Hf Hf Hf O Hf Hf O O O Hf Hf O Hf O O O Hf O Hf O O O O O O O O Hf Hf O O Hf Sc Sc Lu O O Sc O O Lu O O O O O O Sc O Lu Lu O", "tags": "01000110010010111010110110011101111010000110111101110000110000011010101022221112112112212212212122211122122221112211111112221112121121212122221111111111111111111111", "positions_angstrom": [[2.609, 7.785, 8.428], [1.428, 5.663, 12.655], [5.663, 5.964, 8.645], [4.306, 8.141, 6.48], [8.296, 1.01, 6.317], [6.993, 10.414, 10.525], [8.622, 3.699, 11.556], [8.242, 5.737, 7.64], [5.286, 4.387, 8.579], [7.357, 3.492, 16.064], [10.488, 8.053, 6.594], [6.395, 3.799, 7.57], [3.501, 9.682, 14.995], [2.153, 3.563, 5.86], [5.222, 3.707, 10.002], [1.189, 9.673, 9.71], [4.428, 0.579, 14.785], [8.825, 5.439, 6.154], [1.278, 8.108, 9.262], [3.838, 4.085, 7.917], [4.594, 0.907, 10.34], [3.576, 6.888, 11.93], [0.274, 1.742, 6.15], [7.628, 4.934, 11.259], [5.344, 5.393, 17.733], [6.728, 1.001, 6.647], [0.624, 3.317, 6.394], [4.974, 6.754, 12.772], [7.886, 7.052, 9.838], [9.631, 0.2, 10.955], [6.477, 1.127, 8.275], [5.738, 0.261, 9.467], [1.038, 2.96, 12.585], [7.955, 2.206, 11.533], [3.429, 3.849, 12.3], [6.797, 8.0, 7.664], [0.591, 3.375, 9.553], [1.538, 8.068, 6.076], [9.853, 0.628, 8.344], [2.889, 5.972, 6.405], [6.051, 10.086, 6.223], [1.973, 7.1, 12.002], [1.077, 1.803, 9.8], [4.785, 4.361, 5.5], [3.744, 1.308, 16.138], [1.802, 4.142, 10.371], [4.22, 8.113, 15.202], [0.173, 0.42, 9.718], [9.567, 6.902, 5.856], [9.708, 3.687, 10.302], [8.102, 0.584, 11.519], [7.659, 6.571, 11.374], [9.976, 4.324, 5.824], [4.895, 9.647, 8.545], [7.15, 6.618, 8.457], [6.222, 2.207, 5.663], [1.448, 8.392, 12.737], [1.285, 7.116, 10.515], [7.487, 4.775, 5.391], [0.604, 3.731, 7.949], [3.409, 4.463, 6.383], [5.507, 8.925, 7.226], [6.265, 3.812, 5.949], [1.861, 4.203, 12.08], [2.959, 7.143, 15.303], [0.049, 7.833, 8.246], [9.138, 4.028, 13.048], [2.859, 7.511, 6.845], [6.164, 7.042, 11.733], [9.984, 9.557, 6.245], [8.22, 0.015, 13.071], [9.77, 0.587, 6.738], [8.623, 3.703, 21.595], [1.63, 8.954, 21.602], [6.873, 10.368, 22.08], [3.373, 1.308, 23.609], [9.401, 2.321, 19.216], [6.721, 6.719, 17.175], [1.543, 9.235, 19.372], [5.125, 2.455, 23.183], [8.395, 2.43, 15.288], [6.951, 10.462, 19.983], [3.379, 9.0, 23.56], [1.466, 0.061, 15.632], [5.863, 2.929, 15.719], [1.626, 6.232, 21.792], [6.876, 6.559, 23.604], [7.624, 0.72, 17.274], [6.875, 5.118, 22.079], [1.626, 3.705, 21.598], [5.022, 8.014, 13.81], [5.128, 3.701, 21.596], [3.374, 10.367, 22.084], [3.314, 5.096, 19.973], [8.625, 8.952, 21.598], [2.701, 2.891, 17.071], [10.376, 6.559, 23.607], [5.124, 0.981, 21.794], [6.875, 1.31, 23.605], [8.725, 7.124, 12.494], [1.604, 6.069, 19.134], [4.561, 2.685, 18.264], [8.624, 2.456, 23.18], [3.376, 3.75, 23.554], [1.148, 9.485, 17.363], [1.627, 7.704, 23.184], [1.626, 0.982, 21.794], [10.374, 1.31, 23.607], [3.377, 6.557, 23.605], [3.263, 10.124, 20.025], [8.164, 7.515, 15.94], [4.961, 10.128, 18.017], [10.375, 10.369, 22.083], [3.376, 5.118, 22.078], [8.574, 0.412, 19.026], [0.696, 0.389, 13.896], [4.813, 8.803, 19.397], [1.623, 5.744, 15.761], [0.041, 4.787, 19.887], [9.721, 9.854, 15.562], [0.061, 4.634, 15.214], [5.126, 7.704, 23.18], [1.625, 2.455, 23.182], [10.374, 9.0, 23.558], [5.021, 4.33, 19.281], [2.905, 4.075, 15.293], [0.3, 7.613, 19.728], [8.625, 0.979, 21.792], [9.905, 8.132, 16.699], [5.124, 8.953, 21.595], [5.651, 1.246, 17.254], [6.519, 7.701, 19.039], [5.126, 6.23, 21.79], [8.549, 6.114, 18.369], [6.873, 9.001, 23.555], [1.941, 2.073, 18.688], [6.875, 3.752, 23.556], [1.146, 1.926, 16.088], [10.372, 3.752, 23.553], [10.375, 5.12, 22.08], [8.626, 7.704, 23.183], [8.626, 6.231, 21.792], [0.039, 0.111, 19.973], [8.61, 4.216, 19.215], [0.764, 2.324, 20.047], [7.981, 0.43, 15.168], [9.0, 5.872, 14.344], [5.926, 0.238, 15.331], [6.869, 4.779, 20.027], [4.456, 3.659, 14.114], [5.203, 5.395, 13.6], [3.02, 7.717, 19.115], [10.094, 9.039, 13.343], [7.517, 3.407, 17.698], [4.312, 1.567, 13.57], [0.081, 7.337, 14.893], [8.966, 9.028, 18.36], [7.497, 5.059, 15.702], [5.259, 7.894, 16.414], [8.627, 7.633, 19.716], [0.778, 6.73, 17.348], [3.637, 2.634, 10.572], [10.443, 2.704, 14.309], [2.118, 4.753, 17.606]]}, "structure_after_r2SCAN": {"cell_angstrom": [10.5, 10.5, 29.0], "elements": "O O O O O O Si O Si Si Si O O O O O Si Si Si O O O O O O Si Si Si O O O Si O O O O Si O O O O Si O O O O Si Si O O Si Si O O Si O O O O O Si Si Si Si O O O Si O O O Si O O Hf O O Hf Hf Hf O O O Hf O O O O Hf O O O Hf O O Hf O O O O Hf O Hf O O Hf O O O O O O Hf Hf Hf O Hf Hf O O O Hf Hf O Hf O O O Hf O Hf O O O O O O O O Hf Hf O O Hf Sc Sc Lu O O Sc O O Lu O O O O O O Sc O Lu Lu O", "tags": "01000110010010111010110110011101111010000110111101110000110000011010101022221112112112212212212122211122122221112211111112221112121121212122221111111111111111111111", "positions_angstrom": [[2.609, 7.785, 8.428], [1.252, 5.704, 12.665], [5.663, 5.964, 8.645], [4.306, 8.141, 6.48], [8.296, 1.01, 6.317], [6.936, 10.335, 10.469], [8.434, 3.699, 11.408], [8.242, 5.737, 7.64], [5.286, 4.387, 8.579], [6.994, 3.431, 15.921], [10.488, 8.053, 6.594], [6.395, 3.799, 7.57], [3.184, 9.659, 14.787], [2.153, 3.563, 5.86], [5.179, 3.704, 10.0], [1.182, 9.691, 9.709], [4.077, 0.573, 14.542], [8.825, 5.439, 6.154], [1.272, 8.122, 9.251], [3.838, 4.085, 7.917], [4.564, 0.92, 10.306], [3.414, 6.906, 11.907], [0.274, 1.742, 6.15], [7.479, 4.953, 11.074], [4.928, 5.363, 17.53], [6.728, 1.001, 6.647], [0.624, 3.317, 6.394], [4.818, 6.753, 12.716], [7.851, 7.124, 9.824], [9.56, 0.208, 10.925], [6.477, 1.127, 8.275], [5.706, 0.262, 9.439], [0.834, 3.03, 12.549], [7.784, 2.198, 11.368], [3.246, 3.932, 12.251], [6.797, 8.0, 7.664], [0.5, 3.383, 9.537], [1.538, 8.068, 6.076], [9.853, 0.628, 8.344], [2.889, 5.972, 6.405], [6.051, 10.086, 6.223], [1.819, 7.128, 11.997], [1.027, 1.826, 9.832], [4.785, 4.361, 5.5], [3.327, 1.293, 15.879], [1.651, 4.211, 10.356], [3.916, 8.12, 15.062], [0.151, 0.426, 9.723], [9.567, 6.902, 5.856], [9.57, 3.657, 10.207], [8.004, 0.589, 11.42], [7.5, 6.579, 11.299], [9.976, 4.324, 5.824], [4.895, 9.647, 8.545], [7.15, 6.618, 8.457], [6.222, 2.207, 5.663], [1.267, 8.422, 12.712], [1.188, 7.132, 10.497], [7.487, 4.775, 5.391], [0.604, 3.731, 7.949], [3.409, 4.463, 6.383], [5.507, 8.925, 7.226], [6.265, 3.812, 5.949], [1.68, 4.253, 12.048], [2.676, 7.12, 15.11], [0.049, 7.833, 8.246], [8.854, 4.014, 12.929], [2.859, 7.511, 6.845], [5.997, 7.02, 11.656], [9.984, 9.557, 6.245], [8.038, 0.046, 12.969], [9.77, 0.587, 6.738], [8.166, 3.638, 21.392], [1.173, 8.889, 21.398], [6.417, 10.303, 21.877], [2.917, 1.243, 23.406], [8.963, 2.252, 19.022], [6.342, 6.68, 17.021], [1.116, 9.174, 19.184], [4.668, 2.39, 22.98], [8.049, 2.388, 15.155], [6.495, 10.423, 19.776], [2.922, 8.934, 23.357], [1.182, 0.086, 15.493], [5.507, 2.888, 15.545], [1.17, 6.168, 21.589], [6.419, 6.494, 23.401], [7.208, 0.649, 17.091], [6.418, 5.053, 21.875], [1.169, 3.64, 21.394], [4.857, 8.017, 13.754], [4.671, 3.636, 21.393], [2.918, 10.302, 21.88], [2.88, 5.046, 19.78], [8.168, 8.887, 21.395], [2.307, 2.882, 16.897], [9.92, 6.494, 23.403], [4.667, 0.916, 21.591], [6.419, 1.244, 23.401], [8.527, 7.125, 12.446], [1.175, 6.016, 18.947], [4.149, 2.654, 18.044], [8.167, 2.391, 22.976], [2.92, 3.685, 23.351], [0.788, 9.467, 17.189], [1.171, 7.638, 22.981], [1.169, 0.917, 21.59], [9.918, 1.245, 23.404], [2.92, 6.492, 23.402], [2.824, 10.072, 19.829], [7.816, 7.469, 15.809], [4.483, 10.127, 17.81], [9.918, 10.304, 21.879], [2.919, 5.053, 21.875], [8.14, 0.352, 18.841], [0.44, 0.408, 13.77], [4.378, 8.766, 19.156], [1.3, 5.745, 15.577], [-0.403, 4.72, 19.694], [9.394, 9.847, 15.39], [-0.26, 4.606, 15.105], [4.669, 7.64, 22.977], [1.169, 2.39, 22.979], [9.918, 8.935, 23.354], [4.587, 4.297, 19.064], [2.596, 4.088, 15.16], [-0.14, 7.552, 19.543], [8.168, 0.914, 21.589], [9.563, 8.143, 16.522], [4.667, 8.888, 21.392], [5.247, 1.21, 17.054], [6.112, 7.67, 18.873], [4.669, 6.165, 21.586], [8.104, 6.036, 18.233], [6.416, 8.936, 23.351], [1.546, 2.064, 18.53], [6.419, 3.687, 23.353], [0.752, 1.926, 15.967], [9.916, 3.686, 23.35], [9.918, 5.054, 21.876], [8.169, 7.64, 22.98], [8.169, 6.166, 21.589], [-0.396, 0.052, 19.78], [8.164, 4.139, 19.049], [0.325, 2.267, 19.852], [7.639, 0.388, 15.02], [8.682, 5.839, 14.264], [5.562, 0.238, 15.128], [6.414, 4.708, 19.839], [4.192, 3.686, 14.034], [5.046, 5.406, 13.564], [2.59, 7.667, 18.93], [9.852, 9.0, 13.215], [7.057, 3.307, 17.559], [4.0, 1.589, 13.345], [-0.241, 7.329, 14.745], [8.562, 8.983, 18.178], [7.174, 4.998, 15.605], [4.872, 7.918, 16.35], [8.209, 7.58, 19.539], [0.425, 6.732, 17.168], [3.566, 2.631, 10.578], [10.122, 2.672, 14.171], [1.712, 4.726, 17.428]]}, "run_times": ["melt and quench of 2 cells with the learned potential PET-MAD, 64 runs (164 atoms): 2,068 to 5,318 s each on 4 vCPUs (AMD EPYC, Intel Xeon).", "r²SCAN relaxation, 128 runs (164 atoms): 130 to 958 s each on 16 vCPUs (AMD EPYC, Intel Xeon).", "HSE06 single point, 4 runs (164 atoms): 495 to 709 s each on 16 vCPUs (AMD EPYC)."]}